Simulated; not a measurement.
{"formula": "Na2CdSi2O6", "space_group": "Pmn2_1", "property": "band gap", "method": {"name": "HSE06, without phonons or spin–orbit coupling, but for the values that name the coupling", "program": "dft", "known_error": "In our tests on crystals other than halides to which it gave 4 to 6 eV, HSE06 missed 14 measured band gaps by 0.4 eV on average, nearly always too narrow, and 28 edges of absorption by as much, either way."}, "notes": ["Coordinates of k are in the reciprocal axes of the conventional cell."], "values": {"band_gap_eV": 4.8, "gap_type": "direct", "valence_top_at": "Γ", "conduction_bottom_at": "Γ", "least_direct_gap_eV": 4.8, "band_gap_with_spin_orbit_eV": 4.8}, "structure": {"cell": {"a": 10.415, "b": 7.453, "c": 10.492}, "sites": [["Na", "2a", 0, 0.0078, 0], ["Na", "2a", 0, 0.2244, 0.2345], ["Na", "4b", 0.2251, 0.7849, 0.9945], ["Na", "4b", 0.2414, 0.7283, 0.5176], ["Cd", "2a", 0, 0.2339, 0.764], ["Cd", "2a", 0, 0.4831, 0.5108], ["Cd", "2a", 0, 0.7498, 0.7601], ["Si", "2a", 0, -0.0003, 0.4746], ["Si", "2a", 0, 0.5002, 0.0406], ["Si", "4b", 0.2232, 0.5308, 0.2517], ["Si", "4b", 0.2231, 0.9683, 0.2643], ["O", "2a", 0, 0.1771, 0.564], ["O", "2a", 0, 0.3213, 0.9558], ["O", "2a", 0, 0.6931, 0.9757], ["O", "2a", 0, 0.8036, 0.5385], ["O", "4b", 0.1253, 0.0266, 0.3817], ["O", "4b", 0.1241, 0.4743, 0.1366], ["O", "4b", 0.1359, 0.5229, 0.6992], ["O", "4b", 0.1359, 0.9777, 0.8138], ["O", "4b", 0.1722, 0.0462, 0.1332], ["O", "4b", 0.1759, 0.4497, 0.3856], ["O", "4b", 0.2202, 0.7487, 0.2624]], "relaxed_in": "r²SCAN", "starting_structure": "a calculated one from the Materials Project"}, "ground_state": {"method": "r²SCAN", "program": "dft", "energy_above_hull_meV_per_atom": 9, "band_gap_eV": 3.7, "magnetic_order": "none"}, "notes_on_the_results": {"notes": ["The valence bands are as high at the zone-boundary point k = (0, 0.5, 0), to within 0.01 eV.", "Spin–orbit coupling doesn't change the gap in r²SCAN on this structure, and so is taken not to change HSE06's."]}, "run_times": {"this_property": ["HSE06 single point with band energies (66 atoms, 8 k-points, bands at 4 k-points): 50 s on 32 vCPUs (AMD EPYC).", "r²SCAN+SOC single point with band energies (66 atoms, 3×3×3 k-mesh, with a search for the band edges over many further k-points): 17 min on 16 vCPUs (Intel Xeon).", "Together these used 5.0 vCPU-hours.", "Of these, the runs added for a study of the band edges with spin–orbit coupling (methods run: r²SCAN+SOC) used 4.5 vCPU-hours.", "A calculation may also rest on runs that weren't added for it."]}}